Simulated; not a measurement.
{"title": "First ligand exchange, on hydroxylated α-Al₂O₃(0001), with 15.3 bridging OH per nm²: Al(OiPr)₃ monomer binds at O–H and loses OiPr as iPrOH", "sort": "first ligand exchange", "process": "Steps of this sort occur in a precursor's half-cycle of atomic layer deposition. These molecules and this surface are one of many combinations that were calculated for comparison, and need not be a working process.", "equation": "O–H* + Al(OiPr)₃ → O–Al(OiPr)₂* + iPrOH", "notation": "A star marks what is bound to the surface. OiPr is isopropoxo. Al(OiPr)₃ arrives as a monomer. Such compounds can form dimers or chains, and the energies leave out what it takes to part those.", "surface": "hydroxylated α-Al₂O₃(0001), with 15.3 bridging OH per nm²", "molecules": ["Al(OiPr)₃, triisopropoxoaluminium", "iPrOH, isopropanol"], "series": [{"series": "on several surfaces: Al(OiPr)₃ monomer binds at X–H and loses OiPr as iPrOH", "what_changes": "the surface", "here": "hydroxylated α-Al₂O₃(0001), with 15.3 bridging OH per nm²"}, {"series": "on hydroxylated α-Al₂O₃(0001), with 15.3 bridging OH per nm²: M(OiPr)₃ binds at O–H and loses OiPr as iPrOH", "what_changes": "the central atom M", "here": "Al (monomer)"}, {"series": "on hydroxylated α-Al₂O₃(0001), with 15.3 bridging OH per nm²: AlL₃ binds at O–H and loses L as HL", "what_changes": "the ligand L", "here": "OiPr (monomer)"}, {"series": "on hydroxylated α-Al₂O₃(0001), with 15.3 bridging OH per nm²: a precursor of Al binds at O–H and loses OiPr as iPrOH", "what_changes": "the rest of the precursor", "here": "Al(OiPr)₃ monomer"}, {"series": "on hydroxylated α-Al₂O₃(0001), with 15.3 bridging OH per nm²: Al(OiPr)₃ monomer loses one OiPr after another, the first as it arrives from the gas", "what_changes": "the number of ligands already lost", "here": 0}], "method": {"slab": "The slab was cut from the bulk crystal, with 4 Al–O₃–Al layers, of which the lowest is held. Each outer Al was replaced by three H. Its back is bare and relaxed. The cell has r²SCAN+rVV10's own lattice constants. For this record DFT relaxed all but the 35 held atoms of the slab's 154 (Al₄₉H₂₁O₈₄), in a periodic cell of 12.58 by 12.58 Å at 120° (1.37 nm²) that is 25 Å high.", "dft": "Plane-wave PAW DFT in our DFT code, with a cutoff of 540 eV (around which the plane waves fade out), the Γ point alone, Gaussian smearing of 0.01 eV and a dipole correction. Each gas is one molecule in a box, at the same cutoff. Structures were converged on r²SCAN+rVV10's own forces, to 0.03 eV/Å unless a doubt says otherwise, by our optimiser, in which a learned potential only chooses the next point. Each energy is then a single point with a search for lower electronic states, magnetic ones included. The values in HSE06-D3(BJ), rev-vdW-DF2, RPBE and ωB97M-V are such single points on r²SCAN+rVV10's structures, and not those methods' own minima or saddles. RPBE has no dispersion term, so can put a state that dispersion binds, as it does a large adsorbed molecule, far too high.", "search": "Paths were searched with the potential PET-MAD (PET-MAD-S 1.6, learned from r²SCAN without spin), with D3(BJ) added. From 28 choices of reacting atoms it relaxed 303 poses with the bonds half made, tried to climb from 43 of them to saddles, and drove the bonds from 20 other starts, and found 35 paths, repeats included. The choices were of these sorts: at an OH bonded to two Al, with that group's own hydrogen; at an OH bonded to two Al, with the proton of a neighbour, an OH bonded to two Al; at an OH bonded to two Al, with that group's own hydrogen, from a start that also touches an OH bonded to two Al. A second learned potential made 192 further searches for saddles and relaxed 200 poses of the adsorbed gas. 5 of the lowest paths were then tried in DFT. The record gives one that runs downhill from the gas if there is one, and otherwise the lowest, preferring those without side reactions. Each saddle has a negative curvature in DFT, and was followed down on both sides. A lower path, or another reaction altogether, may exist. Any barrier between the gas and the path's start wasn't searched for in DFT.", "zero_point_terms": "They are harmonic, from the vibrations of 14 atoms at and around the reacting bonds, with all the others held. Each is for r²SCAN+rVV10's own states, and needn't suit a method whose value is between others. None is given for a value whose free molecule isn't wholly among those atoms.", "warnings": "The optimiser's points go through the program's interface for dynamics, which can warn of a trajectory's energy whenever the search jumps to an unrelated structure. A real change of electronic state at a given structure shows against its single point, and is then listed as a doubt."}, "known_errors": ["This sort of step missed our check against measurements. Against 4 measured apparent activation energies, of silanes with silica's OH and of water with Al–CH₃, with zero-point terms added, r²SCAN+rVV10 was off by 0.27 eV on average (31% of their mean size), and too low in 2. On the same structures the error was 0.26 eV (30%) in HSE06-D3(BJ), 0.28 eV (33%) in rev-vdW-DF2, 0.48 eV (56%) in RPBE. Of 5 differences over 0.3 eV between those cases, r²SCAN+rVV10 had the right sign in 3, and was off by 0.45 eV (55%) on average. One reference was measured in supercritical CO₂, and one is our slope through two measured rates. No barrier of a metal precursor, or on a nitride, was checked. As a rough test of energies, one molecule's ligand exchanges in r²SCAN+rVV10 released this share of a whole cycle's measured heat, which includes the film's condensation: 72% for Al₂O₃.", "In 97 random steps of this kind, searched with one potential, a second search with twice the tries found a path more than 0.1 eV lower, or one with no barrier, in 16, where barriers averaged 0.9 eV. Three slower ones hadn't ended, and neither search can find a mechanism that wasn't among its routes.", "On our structures, mostly of non-metals, VASP's single points repeated 133 of r²SCAN+rVV10's barriers to 0.008 eV on average (1% of their mean size), and 159 reaction energies to 0.012 eV (1%). A finer k-mesh moved such values by under 0.01 eV on average (under 1%), and by 0.17 eV at most.", "Energies are electronic ones, extrapolated to no smearing, with no zero-point, thermal or entropy terms and no spin–orbit coupling. They hold for this slab and coverage, and the slab's size wasn't varied for this case."], "doubts": ["Some of these results are doubtful; see the notes after them."], "reacting_bonds": {"site_and_mechanism": "at an OH bonded to two Al, with the proton of a neighbour, an OH bonded to two Al", "bonds_to_form": ["H144–O170", "Al155–O128"], "bonds_to_break": ["O124–H144"], "pairs_that_the_search_drew_together": ["H151–O124"], "bonds_free_to_break_or_stay": ["Al155–O170", "O128–H151"]}, "outcome": "One saddle was found on the path. The path's largest rise is from the path's start to the products apart.", "values": [{"quantity": "barrier", "definition": "The energy of the saddle less that of the path's start.", "eV": {"r²SCAN+rVV10": 0.36, "HSE06-D3(BJ)": 0.4, "rev-vdW-DF2": 0.29, "RPBE": 0.35, "ωB97M-V": 0.46}, "agreement": "The slab's 4 methods with dispersion span 0.17 eV, or 47% of r²SCAN+rVV10's value.", "zero_point_term_to_add_eV": {"r²SCAN+rVV10": -0.12}}, {"quantity": "saddle's energy from the gas", "definition": "The energy of the saddle less that of the reactants apart. It's negative where the saddle lies below the gas's level.", "eV": {"r²SCAN+rVV10": -2.66, "HSE06-D3(BJ)": -2.76, "rev-vdW-DF2": -2.47, "RPBE": -0.59, "ωB97M-V": -2.62}, "agreement": "The slab's 4 methods with dispersion agree on the sign, and span 0.29 eV, or 11% of r²SCAN+rVV10's value. RPBE, without dispersion, has the same sign as r²SCAN+rVV10."}, {"quantity": "reverse barrier, with further reactions", "definition": "The energy of the saddle less that of the path's end. It isn't that of the equation as written, since other bonds have changed too (in the path's end, H144–O170 parted).", "eV": null, "withheld_because": ["The path's end isn't the equation's product, since O124–H144 formed again as it relaxed."]}, {"quantity": "largest rise", "definition": "Each method's own largest rise from one state to a later one, between the reactants and the products, among the states that it calculated. In r²SCAN+rVV10 it's from the path's start to the products apart.", "eV": {"r²SCAN+rVV10": 1.42, "HSE06-D3(BJ)": 1.36, "rev-vdW-DF2": 1.31, "RPBE": 0.46, "ωB97M-V": 1.44}, "agreement": "The slab's 4 methods with dispersion span 0.13 eV, or 9% of r²SCAN+rVV10's value."}, {"quantity": "adsorption energy", "definition": "The energy of the path's start less that of the reactants apart. It's negative where the gas binds, before it reacts. Only places near the reacting sites were searched.", "eV": {"r²SCAN+rVV10": -3.02, "HSE06-D3(BJ)": -3.17, "rev-vdW-DF2": -2.76, "RPBE": -0.94, "ωB97M-V": -3.07}, "agreement": "The slab's 4 methods with dispersion agree on the sign, and span 0.41 eV, or 14% of r²SCAN+rVV10's value. RPBE, without dispersion, has the same sign as r²SCAN+rVV10."}, {"quantity": "reaction energy", "definition": "The energy of the products apart less that of the reactants apart. It's negative where the step releases energy. The surface after was relaxed from this path's end, and may not be in its lowest form.", "eV": {"r²SCAN+rVV10": -1.61, "HSE06-D3(BJ)": -1.8, "rev-vdW-DF2": -1.44, "RPBE": -0.48, "ωB97M-V": -1.63}, "agreement": "The slab's 4 methods with dispersion agree on the sign, and span 0.36 eV, or 22% of r²SCAN+rVV10's value. RPBE, without dispersion, has the same sign as r²SCAN+rVV10."}, {"quantity": "reaction energy to the lowest product found", "definition": "The same equation's energy, to the lowest product of a separate search over sites and conformers, which a learned potential proposed and DFT relaxed. No path to that product was calculated. This case's series take this value. Its route or site, before it relaxed: at an OH bonded to two Al, with that group's own hydrogen, from a start that also touches an OH bonded to two Al. In it O114 is bonded to H135, Al110 and Al100; O128 is bonded to Al155, Al109 and Al100; Al155 is bonded to O128, O181, O170, O124 and O116.", "eV": {"r²SCAN+rVV10": -2.09, "HSE06-D3(BJ)": -2.25, "rev-vdW-DF2": -1.89, "RPBE": -0.72, "ωB97M-V": -2.12}, "agreement": "The slab's 4 methods with dispersion agree on the sign, and span 0.36 eV, or 17% of r²SCAN+rVV10's value. RPBE, without dispersion, has the same sign as r²SCAN+rVV10."}, {"quantity": "reaction energy before anything leaves, with further reactions", "definition": "The energy of the path's end less that of the reactants apart. It isn't that of the equation as written, since other bonds have changed too (in the path's end, H144–O170 parted).", "eV": null, "withheld_because": ["The path's end isn't the equation's product, since O124–H144 formed again as it relaxed."]}, {"quantity": "desorption energy of what leaves, with further reactions", "definition": "The energy of the products apart less that of the path's end. It includes the surface's relaxation afterwards, and no barrier to it was searched for. It isn't that of the equation as written, since other bonds have changed too (in the path's end, H144–O170 parted).", "eV": null, "withheld_because": ["The path's end isn't the equation's product, since O124–H144 formed again as it relaxed."]}], "rate_constants": {"about": "log₁₀ of rates in s⁻¹ over one saddle at one site, by harmonic transition-state theory. Each takes its method's energies, and r²SCAN+rVV10's quantum vibrations of the atoms that the zero-point terms cover, with those under 50 cm⁻¹ raised to that. The spread is that of the methods with dispersion. It isn't the whole error, since tunnelling, other paths, anharmonic motion and the other atoms' entropy are left out. None is given where a barrier is too low for the theory, or from a molecule that the method binds by under 3kT. They haven't been checked against measurements, and aren't rates of growth or etching.", "tables": [{"of": "From the path's start over the saddle. The molecule can desorb instead, so this doesn't rank gases by how readily they react. The products lie above this saddle, so the whole step can be far slower.", "rates": [{"celsius": 100, "log10_per_second": {"r²SCAN+rVV10": 9.3, "HSE06-D3(BJ)": 8.8, "rev-vdW-DF2": 10.4, "RPBE": 9.5, "ωB97M-V": 8.0}, "spread_in_decades": 2.4}, {"celsius": 200, "log10_per_second": {"r²SCAN+rVV10": 10.0, "HSE06-D3(BJ)": 9.6, "rev-vdW-DF2": 10.9, "RPBE": 10.2, "ωB97M-V": 9.1}, "spread_in_decades": 1.8}, {"celsius": 300, "log10_per_second": {"r²SCAN+rVV10": 10.5, "HSE06-D3(BJ)": 10.2, "rev-vdW-DF2": 11.2, "RPBE": 10.6, "ωB97M-V": 9.7}, "spread_in_decades": 1.5}, {"celsius": 400, "log10_per_second": {"r²SCAN+rVV10": 10.9, "HSE06-D3(BJ)": 10.6, "rev-vdW-DF2": 11.5, "RPBE": 11.0, "ωB97M-V": 10.2}, "spread_in_decades": 1.3}]}]}, "states": {"about": "All of these are r²SCAN+rVV10's, unless a key names another method. An atom's number is its place in the cell, and a bonded neighbour is any atom within about 1.3 times the sum of the covalent radii, which at a saddle can be a mere contact. Energies count from the surface before the step, with any arriving gas far away. An imaginary wavenumber is from DFT's curvature along a direction that the optimiser's model gave, so its size is a lower limit. Stiff vibrations are the harmonic ones above 1300 cm⁻¹, of the atoms around the reacting bonds alone. A slab's gap and edges are those of the whole thin slab at its k-points, surface states and underside included, so they aren't the material's own. Where a molecule has no bound empty level, its LUMO is a state of its box. The dipole is the whole cell's, and is positive where its positive end is on top.", "in_order": [{"state": "the surface before the step", "is": "a minimum", "lengths_Å": {"O124–H144": 0.96, "H151–O124": 2.08, "O128–H151": 0.97}, "stiff_vibrations_per_cm": [3614, 3893], "bonded_neighbours_Å": {"O124": "H144 0.96, Al110 1.82, Al103 1.93", "O128": "H151 0.97, Al109 1.82, Al100 1.93", "H144": "O124 0.96", "H151": "O128 0.97"}, "bader_charges_e": {"O124": -1.44, "O128": -1.5, "H144": 0.57, "H151": 0.62}, "gap_eV": {"r²SCAN+rVV10": 5.0, "HSE06-D3(BJ)": 5.69}, "band_edges_from_the_vacuum_eV": {"r²SCAN+rVV10": {"highest_filled": -5.57, "lowest_empty": -0.57}, "HSE06-D3(BJ)": {"highest_filled": -6.32, "lowest_empty": -0.63}}, "dipole_e_Å": 0.84}, {"state": "the arriving gas", "is": "a molecule of AlC₉H₂₁O₃", "lengths_Å": {"Al155–O170": 1.69}, "stiff_vibrations_per_cm": [1317, 1366, 2989], "bonded_neighbours_Å": {"Al155": "O181 1.69, O159 1.69, O170 1.69", "O170": "C168 1.42, Al155 1.69"}, "bader_charges_e": {"Al155": 2.54, "O170": -1.43}, "homo_lumo_gap_eV": {"r²SCAN+rVV10": 6.03, "HSE06-D3(BJ)": 6.75}}, {"state": "the path's start", "is": "a minimum", "energy_eV": -3.02, "lengths_Å": {"H144–O170": 1.89, "Al155–O128": 1.83, "O124–H144": 0.97, "H151–O124": 2.07, "Al155–O170": 1.73, "O128–H151": 0.99}, "stiff_vibrations_per_cm": [1363, 2908, 3310, 3623], "bonded_neighbours_Å": {"O124": "H144 0.97, Al110 1.80, Al103 1.89", "O128": "H151 0.99, Al155 1.83, Al109 1.92, Al100 2.17", "H144": "O124 0.97", "H151": "O128 0.99", "Al155": "O159 1.73, O170 1.73, O181 1.74, O128 1.83", "O170": "C168 1.41, Al155 1.73"}, "bader_charges_e": {"O124": -1.51, "O128": -1.55, "H144": 0.63, "H151": 0.65, "Al155": 2.58, "O170": -1.4, "sum over the atoms from the gas": 0.06}, "gap_eV": {"r²SCAN+rVV10": 5.08, "HSE06-D3(BJ)": 5.71}, "dipole_e_Å": 0.81}, {"state": "the saddle", "is": "a saddle", "energy_eV": -2.66, "lengths_Å": {"H144–O170": 1.74, "Al155–O128": 1.79, "O124–H144": 0.99, "H151–O124": 1.21, "Al155–O170": 1.75, "O128–H151": 1.3}, "angles_deg": {"O124–H144–O170": 142, "Al155–O170–H144": 103, "O170–Al155–O128": 107, "H151–O128–Al155": 98}, "imaginary_wavenumber_per_cm": 922, "stiff_vibrations_per_cm": [1361, 1365, 1711, 2913, 3304], "bonded_neighbours_Å": {"O124": "H144 0.99, H151 1.21, Al110 1.88, Al103 2.09", "O128": "Al155 1.79, Al109 1.89, Al100 2.04", "H144": "O124 0.99", "H151": "O124 1.21", "Al155": "O159 1.74, O181 1.75, O170 1.75, O128 1.79", "O170": "C168 1.41, Al155 1.75"}, "bader_charges_e": {"O124": -1.43, "O128": -1.62, "H144": 0.64, "H151": 0.63, "Al155": 2.58, "O170": -1.39}, "gap_eV": {"r²SCAN+rVV10": 5.13, "HSE06-D3(BJ)": 5.79}, "dipole_e_Å": 0.74}, {"state": "the path's end", "is": "a minimum", "lengths_Å": {"H144–O170": 1.32, "Al155–O128": 1.73, "O124–H144": 1.11, "H151–O124": 0.99, "Al155–O170": 1.8, "O128–H151": 2.09}, "stiff_vibrations_per_cm": [1301, 1366, 1444, 1900, 2964, 3384], "bonded_neighbours_Å": {"O124": "H151 0.99, H144 1.11, Al110 1.91, Al103 2.04", "O128": "Al155 1.73, Al109 1.81, Al100 1.92", "H144": "O124 1.11", "H151": "O124 0.99", "Al155": "O128 1.73, O159 1.74, O181 1.75, O170 1.80", "O170": "C168 1.43, Al155 1.80"}, "bader_charges_e": {"O124": -1.42, "O128": -1.7, "H144": 0.65, "H151": 0.65, "Al155": 2.58, "O170": -1.36}, "gap_eV": {"r²SCAN+rVV10": 5.06, "HSE06-D3(BJ)": 5.69}, "dipole_e_Å": 0.82}, {"state": "the surface after the step", "is": "a minimum", "lengths_Å": {"Al155–O128": 1.72, "H151–O124": 0.99, "O128–H151": 2.52}, "stiff_vibrations_per_cm": [3302], "bonded_neighbours_Å": {"O124": "H151 0.99, Al155 1.86, Al110 1.93", "O128": "Al155 1.72, Al109 1.78, Al100 1.88", "H151": "O124 0.99", "Al155": "O128 1.72, O181 1.75, O159 1.75, O124 1.86"}, "bader_charges_e": {"O124": -1.52, "O128": -1.71, "H151": 0.61, "Al155": 2.58}, "gap_eV": {"r²SCAN+rVV10": 5.2, "HSE06-D3(BJ)": 5.9}, "band_edges_from_the_vacuum_eV": {"r²SCAN+rVV10": {"highest_filled": -5.84, "lowest_empty": -0.63}, "HSE06-D3(BJ)": {"highest_filled": -6.63, "lowest_empty": -0.73}}, "dipole_e_Å": 0.61, "other_bonds_since_the_reactants": "O124–Al155 formed, and Al103–O124 parted"}, {"state": "the leaving gas", "is": "a molecule of C₃H₈O", "lengths_Å": {"H144–O170": 0.96}, "stiff_vibrations_per_cm": [1340, 1391, 2951, 3813], "bonded_neighbours_Å": {"H144": "O170 0.96", "O170": "H144 0.96, C168 1.43"}, "bader_charges_e": {"H144": 0.55, "O170": -1.11}, "homo_lumo_gap_eV": {"r²SCAN+rVV10": 6.3, "HSE06-D3(BJ)": 6.89}}]}, "structures": {"about": "Positions in Å of the reacting groups and the atoms that hold them, with the vacuum along +z. The slab is periodic in its plane, so two bonded atoms may be printed a cell apart. The minima and saddles are r²SCAN+rVV10's.", "the path's start": "Al100 1.74 5.20 11.33; Al103 5.39 8.30 11.41; Al109 3.60 3.09 11.68; Al110 2.69 7.79 11.74; O124 4.23 7.33 12.54; O128 3.32 4.67 12.72; H144 4.41 7.16 13.48; H151 4.08 5.27 12.50; Al155 3.27 4.70 14.54; C156 4.92 1.98 16.84; C157 3.61 2.44 16.23; C158 2.69 1.26 15.93; O159 3.87 3.15 15.04; H160 5.56 2.84 17.05; H161 4.77 1.42 17.76; H162 5.45 1.34 16.12; H163 3.09 3.09 16.96; H164 2.45 0.70 16.84; H165 1.75 1.61 15.48; H166 3.19 0.58 15.23; C167 5.03 7.66 16.56; C168 5.11 6.21 16.13; C169 6.54 5.80 15.80; O170 4.27 6.04 15.00; H171 4.00 7.95 16.77; H172 5.41 8.30 15.76; H173 5.64 7.84 17.46; H174 4.74 5.58 16.96; H175 7.20 5.94 16.66; H176 6.58 4.75 15.51; H177 6.90 6.42 14.97; C178 0.62 7.05 15.80; C179 1.05 5.62 16.09; C180 -0.11 4.76 16.56; O181 1.60 5.04 14.92; H182 -0.16 7.04 15.03; H183 1.47 7.64 15.44; H184 0.22 7.52 16.69; H185 1.82 5.64 16.88; H186 -0.56 5.16 17.47; H187 -0.88 4.74 15.78; H188 0.22 3.74 16.75", "the saddle": "Al100 1.75 5.19 11.38; Al103 5.41 8.27 11.35; Al109 3.60 3.18 11.71; Al110 2.64 7.80 11.71; O124 4.17 7.10 12.54; O128 3.28 4.79 12.65; H144 4.35 7.13 13.52; H151 3.91 5.92 12.48; Al155 3.28 4.78 14.44; C156 4.96 2.11 16.83; C157 3.66 2.59 16.21; C158 2.71 1.43 15.92; O159 3.95 3.28 15.00; H160 5.62 2.95 17.04; H161 4.78 1.57 17.76; H162 5.47 1.44 16.13; H163 3.16 3.27 16.92; H164 2.44 0.90 16.84; H165 1.79 1.79 15.46; H166 3.20 0.71 15.25; C167 4.97 7.79 16.55; C168 5.01 6.33 16.12; C169 6.44 5.88 15.83; O170 4.21 6.18 14.97; H171 3.94 8.10 16.73; H172 5.39 8.41 15.76; H173 5.55 7.95 17.46; H174 4.61 5.71 16.94; H175 7.08 6.01 16.71; H176 6.46 4.82 15.56; H177 6.84 6.48 15.01; C178 0.66 7.06 15.83; C179 1.10 5.62 16.09; C180 -0.06 4.77 16.58; O181 1.61 5.06 14.90; H182 -0.14 7.07 15.08; H183 1.50 7.65 15.45; H184 0.29 7.53 16.74; H185 1.88 5.63 16.86; H186 -0.48 5.16 17.50; H187 -0.85 4.76 15.82; H188 0.27 3.74 16.75", "the path's end": "Al100 1.78 5.16 11.44; Al103 5.43 8.33 11.34; Al109 3.57 3.15 11.73; Al110 2.64 7.79 11.70; O124 4.24 7.24 12.58; O128 3.17 4.65 12.66; H144 4.25 7.06 13.68; H151 4.41 6.30 12.34; Al155 3.27 4.81 14.38; C156 5.29 2.29 16.81; C157 3.96 2.78 16.25; C158 3.03 1.61 15.95; O159 4.21 3.52 15.08; H160 5.94 3.14 17.04; H161 5.15 1.70 17.71; H162 5.80 1.68 16.06; H163 3.48 3.42 17.01; H164 2.80 1.04 16.86; H165 2.09 1.98 15.53; H166 3.50 0.93 15.24; C167 4.70 8.11 16.31; C168 4.84 6.64 15.97; C169 6.29 6.25 15.76; O170 4.07 6.37 14.80; H171 3.65 8.39 16.40; H172 5.14 8.73 15.52; H173 5.21 8.35 17.24; H174 4.42 6.04 16.79; H175 6.89 6.47 16.64; H176 6.37 5.17 15.57; H177 6.70 6.80 14.90; C178 0.54 6.93 15.85; C179 1.13 5.56 16.16; C180 0.10 4.63 16.78; O181 1.63 4.97 14.97; H182 -0.27 6.81 15.12; H183 1.30 7.58 15.42; H184 0.15 7.40 16.75; H185 1.96 5.69 16.88; H186 -0.29 5.04 17.71; H187 -0.73 4.49 16.08; H188 0.54 3.65 16.98"}, "notes_on_the_results": {"doubts": ["By the path's end, H144–O170 parted too. The equation doesn't show that, and the energies include it."]}, "run_times": ["search for the step's paths with the learned potential PET-MAD and D3(BJ) (188 atoms): 11,301 s on 16 vCPUs (AMD EPYC).", "first guesses at the step's saddles with the learned potential PET-MAD and D3(BJ) (188 atoms): 617 s on 16 vCPUs (Intel Xeon).", "searches for saddles and their ends with a learned potential, and not DFT, 3 runs (188 atoms): 32 to 278 s each on one shared H100.", "turning groups about their bonds, with no energies: 6 s on 4 vCPUs (Intel Xeon).", "relaxations with a learned potential, and not DFT, 2 runs (176 to 188 atoms): 50 to 61 s each on one shared H100.", "checks of the proposed structures with the learned potential PET-MAD and D3(BJ), 2 runs (188 atoms): 133 to 651 s each on 8 vCPUs (AMD EPYC, Intel Xeon).", "r²SCAN+rVV10 relaxation in our DFT code, with the learned potential PET-MAD choosing the steps, 10 runs (154 to 188 atoms): 34 to 150 s each on 16 vCPUs (AMD EPYC, Intel Xeon).", "r²SCAN+rVV10 single point in our DFT code, with a search for lower electronic states, 13 runs (154 to 188 atoms): 48 to 167 s each on 16 vCPUs (AMD EPYC, Intel Xeon).", "r²SCAN+rVV10 relaxation of a molecule in our DFT code, with the learned potential PET-MAD choosing the steps (34 atoms): 56 s on 16 vCPUs (AMD EPYC).", "r²SCAN+rVV10 single point of a molecule in our DFT code, with a search for lower electronic states (34 atoms): 75 s on 16 vCPUs (AMD EPYC).", "r²SCAN+rVV10 search for saddles and their ends in our DFT code, with the learned potential PET-MAD choosing the steps (188 atoms): 3,302 s on 16 vCPUs (AMD EPYC).", "search for the lowest product with the learned potential PET-MAD and D3(BJ) (188 atoms): 1,068 s on 16 vCPUs (AMD EPYC).", "r²SCAN+rVV10 relaxation of a molecule in our DFT code, with the learned potential PET-MAD choosing the steps, 2 runs (12 atoms): 32 to 102 s each on 8 vCPUs (AMD EPYC, Intel Xeon).", "r²SCAN+rVV10 single point of a molecule in our DFT code, with a search for lower electronic states, 2 runs (12 atoms): 39 to 151 s each on 8 vCPUs (AMD EPYC, Intel Xeon).", "rev-vdW-DF2 single point in our DFT code, with a search for lower electronic states, 2 runs (154 to 176 atoms): 30 to 58 s each on 16 vCPUs (AMD EPYC).", "RPBE single point in our DFT code, with a search for lower electronic states, 2 runs (154 to 176 atoms): 24 to 27 s each on 16 vCPUs (AMD EPYC).", "HSE06-D3(BJ) single point in our DFT code, with a search for lower electronic states, 2 runs (154 to 176 atoms): 18 to 26 s each on one H100.", "ωB97M-V single point in our DFT code, with a search for lower electronic states (176 atoms): 32 s on one H100.", "rev-vdW-DF2 single point of a molecule in our DFT code, with a search for lower electronic states (34 atoms): 43 s on 16 vCPUs (AMD EPYC).", "RPBE single point of a molecule in our DFT code, with a search for lower electronic states (34 atoms): 21 s on 16 vCPUs (AMD EPYC).", "HSE06-D3(BJ) single point of a molecule in our DFT code, with a search for lower electronic states (34 atoms): 12 s on one H100.", "ωB97M-V single point of a molecule in our DFT code, with a search for lower electronic states (34 atoms): 29 s on one H100.", "rev-vdW-DF2 single point of a molecule in our DFT code, with a search for lower electronic states (12 atoms): 28 s on 8 vCPUs (AMD EPYC).", "RPBE single point of a molecule in our DFT code, with a search for lower electronic states (12 atoms): 14 s on 8 vCPUs (AMD EPYC).", "HSE06-D3(BJ) single point of a molecule in our DFT code, with a search for lower electronic states (12 atoms): 39 s on 8 vCPUs (AMD EPYC).", "ωB97M-V single point of a molecule in our DFT code, with a search for lower electronic states (12 atoms): 84 s on 8 vCPUs (AMD EPYC).", "ωB97M-V single point in our DFT code, with a search for lower electronic states (154 atoms): 21 s on one H200.", "rev-vdW-DF2 single points on 4 structures in our DFT code, with a search for lower electronic states (188 atoms): 431 s on 16 vCPUs (Intel Xeon).", "RPBE single points on 4 structures in our DFT code, with a search for lower electronic states (188 atoms): 139 s on 16 vCPUs (AMD EPYC).", "HSE06-D3(BJ) single points on 4 structures in our DFT code, with a search for lower electronic states (188 atoms): 64 s on one H100.", "ωB97M-V single points on 4 structures in our DFT code, with a search for lower electronic states (188 atoms): 129 s on one H100.", "r²SCAN+rVV10 force constants by finite differences in our DFT code, 6 runs (34 to 188 atoms): 337 to 1,235 s each on 16 vCPUs (AMD EPYC, Intel Xeon).", "r²SCAN+rVV10 force constants by finite differences in our DFT code (12 atoms): 118 s on 8 vCPUs (AMD EPYC)."]}